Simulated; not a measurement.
{"property": "adsorption energy", "adsorbate": "tBuNH2", "adsorbate_name": "tert-butylamine", "adsorbate_formula": "C4H11N", "surface": "α-cristobalite SiO₂(101) with 4.9 single silanols per nm²", "series": ["Adsorption of ammonia and the primary amines, RNH2, on α-cristobalite SiO₂(101) with 4.9 single silanols per nm², changing the group R", "Adsorption of tBuNH2 on hydroxylated crystalline oxides, changing the oxide", "Adsorption of tBuNH2 on hydroxylated SiO₂, changing its form and face", "Adsorption of tBuNH2 on the metals, nitrides and oxides that meet in selective deposition, changing the surface"], "definition": "The energy of the slab with one adsorbate, less those of the relaxed clean slab and the free adsorbate, so that a negative one means binding. It has no zero-point, thermal or spin–orbit term.", "method": "Plane-wave PAW DFT, with a dipole correction and Gaussian smearing of 0.01 eV, extrapolated to none. r²SCAN+rVV10 relaxed the slabs at a cutoff of 570 eV with the Γ point. rev-vdW-DF2, RPBE-D3, HSE06-D3 and ωB97M-V are self-consistent single points on those structures, at 510 eV (570 for ωB97M-V). D3 is the dftd3 library's, with zero damping for RPBE and Becke–Johnson damping for HSE06. The free adsorbate is in a box, at Γ, relaxed from a conformer that the learned potential OrbMol chose. The DFT code's cutoffs are the middle of a smooth edge, and its single points have its search for lower electronic states. The slab's runs have no spin, and that with the adsorbate was tested for a magnetic state.", "slab": "The slab was cut from the bulk crystal, with two sheets of tetrahedra. Its lowest layers are held at the bulk's places, and their cut bonds are capped with H. Its top was annealed with the learned potential PET-MAD-S 1.6, and r²SCAN+rVV10 then chose among several forms. Its cell has 64 O, 32 Si and 16 H, and one adsorbate on one side, which is 0.61 per nm².", "search": "The learned potential PET-MAD with D3 and another learned potential proposed poses from 240 starts and 48 further moves. DFT took a few steps in 10 trials, and went on to relax 4. The search was for the whole molecule, and didn't look for its reactions, whose products may lie much lower. Starts were put in contact, so a barrier may lie between the gas and a structure here.", "known_errors": "Against 14 measured energies of small molecules on hydroxylated silica, r²SCAN+rVV10 failed our check. It missed them by 0.51 eV on average (95% of their mean), mostly binding too strongly, and changes between like cases by 0.30 eV (326%). The other methods' errors in the energies were 83% in rev-vdW-DF2, 78% in RPBE-D3, 101% in HSE06-D3 and 93% in ωB97M-V. All but one of those cases set a powder against the best site of a small patch of glass, which has deep hollows and strained Si. They leave out additions across a Si–O bond, by a rule made after the first results. On quartz, the one crystal, r²SCAN+rVV10's error was 5%. In 76 adsorptions of molecules on silicon and, less often, its oxide and nitride, mostly weak ones, the mean differences from our values corrected to CCSD(T) were 8% (0.05 eV) for r²SCAN+rVV10, 10% for rev-vdW-DF2, 12% for ωB97M-V, 15% for RPBE-D3 and 17% for HSE06-D3. In 70 random cases, two searches that were at least as thorough as this one differed by over 0.05 eV in five (by up to 1.2 eV, or about 50%), and in a sixth only one of them found a minimum with the molecule whole. So a lower structure is missed in a few per cent or more. In 25 cases, 1.3 to 2 times the area moved the energy by 0.02 eV on average (1%), and 0.19 at most. In 27 cases on nine crystalline faces, a slab half as thick again moved it by 0.01 eV on average (1%) and 0.08 at most, but on rutile TiO₂(110) the thickness moved it by up to 0.3 eV (12%).", "adsorption_energy_eV": {"r²SCAN+rVV10": -0.99, "rev-vdW-DF2": -0.94, "RPBE-D3": -0.94, "HSE06-D3": -0.98, "ωB97M-V": -0.9}, "agreement": "The 5 functionals agree on the sign. They span 0.09 eV, or 9% of r²SCAN+rVV10's value.", "log10_of_the_desorption_rate_per_s": {"about": "Only an estimate, which takes the binding energy for the barrier. Its prefactor of 1e16 per second is assumed, and could be off by two or three powers of ten. Each 0.1 eV of error in the energy is about another, and r²SCAN+rVV10 mostly binds too strongly, so the true rate is probably higher, and may lie outside the range. A reaction may come first.", "150 °C": {"r²SCAN+rVV10": 4, "range_over_the_functionals": [4, 5]}, "300 °C": {"r²SCAN+rVV10": 7, "range_over_the_functionals": [7, 8]}}, "in_r²SCAN+rVV10": {"geometry": {"about": "A bond here is a distance within 0.4 Å of the sum of two covalent radii, or 0.3 Å with H.", "binding": "No atom of it is within bonding distance of the surface. It donates 1 hydrogen bond and accepts 1 hydrogen bond.", "hydrogen_bonds_ang": [{"surface O–H···N": 1.53}, {"adsorbate N–H···O": 2.21}], "height_of_its_lowest_C_over_the_outermost_O_ang": 1.33, "its_most_changed_bonds_free_and_adsorbed_ang": {"C–N": [[1.473, 1.489]]}, "largest_move_in_the_slab_but_for_H_ang": {"O": 0.26}, "shortest_distance_to_its_periodic_images_ang": 9.51}, "parts_of_the_energy_eV": {"straining_the_slab": 0.44, "straining_the_adsorbate": 0.01, "joining_the_two_in_those_shapes": -1.44}, "rVV10's_term_within_the_whole_eV": -0.24, "bader_charges_e": {"net_on_the_adsorbate's_atoms": 0.12, "at_its_closest_bonds_before_and_after": {"surface H (which had bonds to 1 O)": [0.62, 0.63], "adsorbate N (which had bonds to 1 C and 2 H)": [-1.03, -1.07], "adsorbate H (which had bonds to 1 N)": [0.33, 0.41], "surface O (which had bonds to 1 H and 1 Si)": [-1.45, -1.45]}}, "dipole_of_the_free_adsorbate_debye": 1.21, "shift_of_the_vacuum_level_on_adsorption_eV": -0.44, "other_relaxed_structures": [{"binding": "No atom of it is within bonding distance of the surface. It accepts 1 hydrogen bond.", "energy_from_the_same_zero_eV": -0.94}], "structure": {"about": "In Å, from the slab's nearest atom, with z along the outward normal.", "cell_ang": [[12.857, 0.0, 0.0], [-2.052, 12.692, 0.0], [0.0, 0.0, 29.0]], "adsorbate": ["C 0.97 1.11 2.45", "C 1.86 0.12 1.71", "C 2.78 0.85 0.74", "C 2.67 -0.72 2.70", "N 0.96 -0.76 0.91", "H 0.39 1.72 1.74", "H 0.27 0.60 3.11", "H 1.58 1.78 3.06", "H 3.41 1.55 1.28", "H 3.44 0.14 0.22", "H 2.21 1.40 -0.01", "H 2.02 -1.24 3.39", "H 3.34 -0.08 3.28", "H 3.28 -1.45 2.16", "H 1.53 -1.43 0.38", "H 0.40 -1.33 1.54"], "nearest_atoms_of_the_slab": ["H 0.00 0.00 0.00", "O 3.15 -2.61 -0.54", "O 0.83 2.23 -1.93", "O -0.74 0.46 -0.60", "O 4.58 -0.92 -1.95", "H -0.81 -2.00 -0.83", "H 3.01 -3.57 -0.51", "O 1.98 -1.10 -2.36", "O -0.50 -2.91 -0.92", "Si 3.32 -1.94 -2.01", "O 3.35 2.42 -2.63", "Si -0.43 1.21 -1.98", "Si 1.87 3.03 -2.87", "O 5.13 3.49 -0.94", "H 6.04 3.46 -0.61", "O 5.73 1.42 -2.50", "Si 5.63 -0.14 -2.89", "Si 4.89 2.80 -2.40"]}}, "orbital_levels_from_the_vacuum_eV": {"about": "A thin slab's edges differ from a thick crystal's, and may be those of either face. An empty level within 1.2 eV of the vacuum is left out.", "r²SCAN+rVV10": {"clean_slab_over_the_whole_zone": {"highest_filled": -8.31, "lowest_empty": -1.59}, "free_adsorbate": {"highest_filled": -5.71}, "with_the_adsorbate_on_the_mesh": {"highest_filled": -6.86, "shares_of_those_on_the_adsorbate": [0.72]}}, "HSE06": {"clean_slab_over_the_whole_zone": {"highest_filled": -9.17, "lowest_empty": -1.4}, "free_adsorbate": {"highest_filled": -6.51}, "with_the_adsorbate_on_the_mesh": {"highest_filled": -7.6, "shares_of_those_on_the_adsorbate": [0.73]}}}, "runs_below": "They are those on the slab with its adsorbate, and any that ran out of memory. The references' had like inputs, and are left out with their warnings. The first steps were stopped after six on purpose, which the DFT code can call a failure.", "run_times": ["relaxations with a learned potential, and not DFT (128 atoms): 40 s on one shared H100.", "search for poses with the learned potential PET-MAD-S 1.6.0 and D3 (128 atoms): 1,775 s on 16 vCPUs (AMD EPYC).", "r²SCAN+rVV10 first steps from several poses in the DFT code, 3 runs (128 atoms): 230 to 431 s each on 8 vCPUs (AMD EPYC).", "r²SCAN+rVV10 relaxation, 4 runs (128 atoms): 88 to 303 s each on 8 vCPUs (AMD EPYC).", "r²SCAN+rVV10 single point, 2 runs (128 atoms): 161 to 219 s each on 8 vCPUs (AMD EPYC).", "rev-vdW-DF2 and RPBE single points (128 atoms): 57 s on 8 vCPUs (AMD EPYC).", "HSE06 single point (128 atoms): 25 s on one H200.", "ωB97M-V single point (128 atoms): 22 s on one H200."]}